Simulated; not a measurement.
{"material": "amorphous SiO₂/largely crystalline HfO₂ with an oxide layer of 75% Zr and 25% Gd", "family": "dipole layers between amorphous silica and largely crystalline hafnia", "design": {"dopant": "Gd", "codopant": "Zr", "share": 75}, "added_cations_1e14_per_cm2": {"Gd": 1.81, "Zr": 5.44}, "method": "Learned potentials made this structure. NEP89 quenched the two films, and PET-MAD relaxed them, and then, with every mass set to 25 u, melted the middle of the stack at 5000 K, held it at 3200 K for 4.5 ps, cooled it to 1400 K in 9 ps and then to 100 K, and relaxed it. r²SCAN in VASP at 420 eV (PAW, Γ point, dipole correction) then relaxed it for up to 12 steps, towards 0.12 eV/Å. Atoms tagged 0 stayed where the potentials put them, and those tagged 2 moved as one body. A threshold shift is the vacuum step of a blank, which is the same stack with a layer of HfO₂, less this stack's. The learned potential is poor for open 4f shells, so it melted Y in place of Gd, and only the DFT relaxation tells the two apart. There Gd is trivalent, with its 4f electrons held in the core, so their levels are left out of the gap. Our DFT code has no PAW file of Eu, Gd or Yb with 4f in the core, so VASP calculated these cells. The undoped ones are our DFT code's.", "check_against_measurements": "This method missed its check: for six elements, differences between mean shifts were 0.32 V off, where 0.25 was allowed and predicting no change gives 0.44. That supports a large change's direction, and not its size. The other quantities are unchecked. Measured with Gd alone, in other stacks: about −0.35 V from a cap of unknown dose, though +0.11 V without the gate's silicon overlayer (Caraveo-Frescas et al., Applied Physics Letters, 2012). No measured shift was compared for Zr.", "limits": "There is no silicon channel, gate metal or fixed charge, and the layer was put at the interface by hand. The potentials have no explicit long-range electrostatics. PET-MAD's energies favour large dipoles more than r²SCAN's do, so it probably exaggerates differences between layers. The slab's free faces can set its gap. The melt's height is fixed by an assumed volume for each oxide, which the added thickness mostly repeats.", "note": "This is one small glass. Its step scatters from glass to glass by 0.6 to 1.2 V, depending on the layer, so only the mean of many is a prediction. A state's shares are of its weight inside VASP's PAW spheres, and another division would give other shares.", "zero_of_the_shifts": "The blank only adds HfO₂ to HfO₂, which should shift nothing, yet its vacuum step lies 0.26 ± 0.05 V from that of the stack with no layer, for an unknown cause. So the zero of these shifts is unsure by about that much, and those from the blank were mostly more negative than the measured ones. This layer's mean shift is negative from the blank and positive from the stack with no layer, so the calculation doesn't show which way it moves a threshold.", "threshold_shift_of_all_cells_V": {"mean": -0.094, "standard_error": 0.072, "cells": 128, "mean_from_the_stack_with_no_layer": 0.171}, "r2SCAN": {"vacuum_step_hafnia_less_silica_eV": 0.495, "slab_gap_eV": 2.982, "highest_filled_state_shares": {"O": 0.93, "Si": 0.0, "Hf": 0.07, "Zr": 0.0, "Gd": 0.0}, "lowest_empty_state_shares": {"O": 0.62, "Si": 0.36, "Hf": 0.0, "Zr": 0.0, "Gd": 0.01}, "threshold_shift_V": -2.494, "largest_force_left_eV_per_angstrom": 0.104, "dopants": {"Gd": {"effective_coordination_number": 5.53, "oxygen_bond_angstrom": 2.28, "share_of_its_oxygens_on_Si": 0.23, "share_of_its_oxygens_on_Hf": 0.62}, "Zr": {"effective_coordination_number": 5.33, "oxygen_bond_angstrom": 2.098, "share_of_its_oxygens_on_Si": 0.12, "share_of_its_oxygens_on_Hf": 0.76}}, "Si_O_Si_bridges": 43, "oxygens_on_one_Si": 9, "O_O_bonds": 0}, "HSE06_on_that_structure": {"slab_gap_eV": 3.977}, "structure_from_the_learned_potentials": {"cell_angstrom": [10.5, 10.5, 29.0], "elements": "O O O O Si O O Si O O O Si O O Si O O Si O O O O O O O O O O Si O Si O Si O O Si O Si O O O O Si O Si O O Si O O Si Si Si O O Si O O O O O Si Si O Si Si O Si Si Si O O O O O O O O O O O Hf Hf O Hf Hf O O O O O O O O O O O O O Hf O Hf O Hf O O O Hf O O O O Hf O O O O O Hf O Hf O Hf Hf Hf Hf Hf Hf Hf Hf O O O Hf Hf O O Hf O O O Hf O Hf O O O Zr O Gd O O O Zr Gd O O Zr O Zr O Zr Zr O O O O", "tags": "10111101010011110011001101001001100010001001010101010111000000010100100111211111222121211122212122222212121112221111221211211111212212222222111211111111111111111111111", "positions_angstrom": [[1.255, 2.078, 9.607], [8.316, 8.392, 5.329], [3.788, 5.538, 12.196], [0.268, 2.584, 11.947], [0.648, 3.261, 10.53], [6.281, 5.991, 13.272], [6.318, 6.711, 5.151], [3.413, 4.548, 10.964], [1.421, 1.264, 5.405], [5.553, 1.391, 10.38], [6.534, 1.057, 5.83], [5.37, 5.598, 5.842], [4.157, 9.702, 10.136], [5.024, 7.443, 11.124], [1.096, 9.244, 11.053], [8.282, 7.408, 12.14], [9.181, 1.003, 5.471], [1.27, 0.757, 8.702], [0.788, 10.424, 12.126], [6.329, 2.672, 12.618], [0.269, 9.429, 5.605], [5.67, 9.144, 5.637], [2.212, 1.045, 16.561], [3.401, 7.499, 8.984], [2.613, 5.385, 7.446], [4.499, 7.839, 13.571], [7.86, 4.992, 8.007], [8.038, 2.604, 7.187], [4.974, 6.629, 12.59], [3.978, 0.631, 5.605], [2.709, 4.539, 6.061], [9.063, 6.266, 9.832], [3.754, 8.146, 10.435], [3.137, 3.019, 6.358], [5.168, 0.045, 7.903], [8.206, 8.943, 8.23], [9.304, 1.236, 13.519], [0.126, 0.5, 5.988], [1.202, 4.577, 5.469], [2.591, 0.856, 7.775], [1.784, 4.406, 10.735], [9.595, 8.329, 7.651], [6.825, 8.054, 5.912], [2.442, 8.382, 11.35], [2.78, 1.459, 6.274], [4.074, 5.075, 9.552], [8.992, 4.563, 5.667], [8.622, 0.263, 14.735], [10.44, 6.802, 5.677], [3.956, 3.082, 11.332], [10.389, 5.257, 6.15], [0.325, 1.278, 12.899], [3.793, 6.082, 8.286], [1.327, 1.506, 14.146], [9.747, 3.781, 9.867], [5.032, 2.037, 11.97], [3.939, 5.173, 5.174], [8.042, 10.459, 7.664], [7.034, 8.044, 7.541], [0.086, 0.824, 7.6], [4.993, 6.322, 7.243], [9.786, 8.22, 6.036], [7.77, 4.099, 6.657], [8.151, 8.78, 9.822], [9.235, 4.966, 8.876], [4.971, 0.303, 9.439], [6.305, 4.276, 5.999], [5.329, 0.082, 6.28], [8.942, 7.613, 10.723], [7.97, 1.132, 6.552], [10.423, 5.112, 7.784], [1.275, 9.938, 9.587], [8.06, 9.363, 14.234], [9.707, 3.497, 20.007], [5.714, 7.038, 23.795], [4.592, 7.049, 20.075], [7.064, 3.594, 19.591], [7.292, 1.677, 17.917], [7.168, 0.106, 19.942], [9.723, 5.349, 17.996], [8.477, 1.787, 22.033], [1.757, 8.784, 23.421], [4.343, 0.035, 22.322], [6.407, 3.787, 15.759], [9.59, 3.537, 22.322], [5.925, 5.346, 19.716], [5.755, 5.282, 21.839], [7.142, 7.017, 20.036], [4.603, 3.508, 20.245], [1.246, 3.281, 17.901], [8.156, 7.033, 23.848], [2.904, 0.035, 23.846], [3.228, 5.285, 22.034], [1.774, 3.499, 20.376], [0.463, 7.037, 23.793], [2.308, 5.458, 19.046], [5.714, 3.534, 23.797], [0.506, 8.783, 21.836], [2.904, 3.534, 23.849], [1.756, 5.284, 23.421], [8.155, 0.034, 23.846], [7.009, 8.784, 23.423], [2.015, 9.111, 18.003], [1.757, 1.782, 23.422], [9.888, 6.811, 20.141], [0.505, 5.285, 21.835], [2.454, 1.339, 19.251], [8.683, 10.448, 18.545], [4.68, 1.982, 18.045], [3.227, 1.786, 22.033], [8.479, 8.784, 22.032], [8.476, 5.286, 22.032], [8.603, 7.146, 18.635], [4.633, 0.037, 20.022], [9.803, 8.755, 17.929], [4.69, 4.974, 18.078], [8.155, 3.536, 23.849], [5.755, 1.777, 21.84], [3.106, 3.515, 18.837], [0.504, 1.776, 21.837], [8.019, 7.291, 14.108], [7.395, 8.801, 18.258], [7.007, 1.783, 23.424], [3.22, 0.801, 14.659], [5.764, 1.861, 16.251], [0.524, 5.115, 19.743], [0.63, 1.859, 19.747], [8.587, 3.391, 18.19], [4.342, 3.536, 22.326], [5.978, 1.764, 19.705], [2.904, 7.034, 23.847], [5.755, 8.782, 21.839], [4.679, 8.842, 17.991], [9.593, 0.036, 22.32], [7.007, 5.284, 23.424], [3.227, 8.785, 22.032], [0.464, 3.537, 23.791], [4.342, 7.037, 22.323], [5.715, 0.036, 23.795], [0.463, 0.035, 23.793], [4.177, 2.411, 15.236], [5.911, 8.81, 19.679], [9.863, 0.213, 20.136], [9.593, 7.035, 22.32], [10.43, 8.182, 10.967], [7.419, 1.308, 15.141], [2.641, 9.252, 15.23], [5.819, 5.598, 16.393], [9.844, 1.685, 18.075], [3.134, 7.169, 18.151], [6.529, 7.365, 15.599], [8.711, 5.371, 14.502], [7.201, 5.664, 17.885], [0.593, 2.312, 16.219], [7.766, 3.396, 14.062], [4.082, 6.7, 16.214], [9.199, 3.424, 16.237], [0.699, 8.696, 16.373], [1.004, 4.066, 15.289], [4.612, 8.442, 15.414], [4.831, 0.015, 15.917], [3.393, 0.052, 18.026], [10.293, 5.454, 15.9], [9.829, 0.162, 15.851], [4.21, 0.942, 12.836], [1.248, 6.836, 16.744], [9.812, 7.498, 15.25]]}, "structure_after_r2SCAN": {"cell_angstrom": [10.5, 10.5, 29.0], "elements": "O O O O Si O O Si O O O Si O O Si O O Si O O O O O O O O O O Si O Si O Si O O Si O Si O O O O Si O Si O O Si O O Si Si Si O O Si O O O O O Si Si O Si Si O Si Si Si O O O O O O O O O O O Hf Hf O Hf Hf O O O O O O O O O O O O O Hf O Hf O Hf O O O Hf O O O O Hf O O O O O Hf O Hf O Hf Hf Hf Hf Hf Hf Hf Hf O O O Hf Hf O O Hf O O O Hf O Hf O O O Zr O Gd O O O Zr Gd O O Zr O Zr O Zr Zr O O O O", "tags": "10111101010011110011001101001001100010001001010101010111000000010100100111211111222121211122212122222212121112221111221211211111212212222222111211111111111111111111111", "positions_angstrom": [[1.241, 2.068, 9.607], [8.316, 8.392, 5.329], [3.597, 5.566, 12.146], [0.124, 2.561, 11.884], [0.565, 3.241, 10.495], [6.1, 5.896, 13.21], [6.318, 6.711, 5.151], [3.256, 4.56, 10.927], [1.421, 1.264, 5.405], [5.335, 1.488, 10.316], [6.534, 1.057, 5.83], [5.37, 5.598, 5.842], [4.188, 9.648, 10.114], [4.968, 7.36, 11.044], [1.035, 9.203, 10.989], [8.144, 7.336, 12.071], [9.181, 1.003, 5.471], [1.27, 0.757, 8.702], [0.642, 10.398, 12.0], [6.075, 2.613, 12.572], [0.269, 9.429, 5.605], [5.67, 9.144, 5.637], [2.002, 0.992, 16.392], [3.358, 7.499, 8.939], [2.613, 5.385, 7.446], [4.396, 7.858, 13.446], [7.86, 4.992, 8.007], [8.038, 2.604, 7.187], [4.832, 6.6, 12.527], [3.978, 0.631, 5.605], [2.709, 4.539, 6.061], [9.056, 6.247, 9.825], [3.715, 8.126, 10.401], [3.137, 3.019, 6.358], [5.168, 0.045, 7.903], [8.206, 8.943, 8.23], [9.078, 1.127, 13.311], [0.126, 0.5, 5.988], [1.202, 4.577, 5.469], [2.591, 0.856, 7.775], [1.631, 4.453, 10.653], [9.595, 8.329, 7.651], [6.825, 8.054, 5.912], [2.395, 8.378, 11.298], [2.78, 1.459, 6.274], [4.013, 5.056, 9.546], [8.992, 4.563, 5.667], [8.389, 0.156, 14.535], [10.44, 6.802, 5.677], [3.698, 3.079, 11.327], [10.389, 5.257, 6.15], [0.128, 1.22, 12.784], [3.793, 6.082, 8.286], [1.11, 1.409, 14.035], [9.672, 3.715, 9.796], [4.774, 2.012, 11.916], [3.939, 5.173, 5.174], [8.042, 10.459, 7.664], [7.034, 8.044, 7.541], [0.086, 0.824, 7.6], [4.993, 6.322, 7.243], [9.786, 8.22, 6.036], [7.77, 4.099, 6.657], [8.15, 8.776, 9.814], [9.235, 4.966, 8.876], [4.888, 0.314, 9.415], [6.305, 4.276, 5.999], [5.329, 0.082, 6.28], [8.89, 7.584, 10.716], [7.97, 1.132, 6.552], [10.423, 5.112, 7.784], [1.241, 9.898, 9.526], [7.78, 9.272, 14.05], [9.39, 3.36, 19.764], [5.386, 6.906, 23.562], [4.287, 6.923, 19.85], [6.745, 3.47, 19.347], [7.012, 1.542, 17.732], [6.825, -0.015, 19.738], [9.422, 5.24, 17.786], [8.148, 1.654, 21.8], [1.428, 8.651, 23.188], [4.015, -0.097, 22.089], [6.195, 3.661, 15.626], [9.262, 3.404, 22.089], [5.615, 5.229, 19.503], [5.427, 5.149, 21.606], [6.822, 6.895, 19.817], [4.287, 3.385, 20.022], [0.918, 3.183, 17.722], [7.828, 6.9, 23.614], [2.576, -0.098, 23.613], [2.899, 5.153, 21.8], [1.439, 3.372, 20.175], [0.135, 6.904, 23.56], [1.984, 5.315, 18.846], [5.386, 3.402, 23.564], [0.178, 8.65, 21.603], [2.576, 3.402, 23.616], [1.428, 5.152, 23.188], [7.827, -0.098, 23.612], [6.68, 8.651, 23.189], [1.714, 9.029, 17.827], [1.428, 1.65, 23.188], [9.557, 6.674, 19.92], [0.176, 5.153, 21.602], [2.135, 1.248, 19.045], [8.354, 10.334, 18.374], [4.41, 1.861, 17.845], [2.899, 1.653, 21.8], [8.15, 8.651, 21.799], [8.148, 5.153, 21.798], [8.289, 7.024, 18.43], [4.301, -0.097, 19.792], [9.489, 8.658, 17.723], [4.385, 4.86, 17.864], [7.827, 3.404, 23.616], [5.426, 1.644, 21.606], [2.782, 3.395, 18.655], [0.176, 1.643, 21.604], [7.786, 7.212, 14.024], [7.097, 8.684, 18.085], [6.679, 1.65, 23.19], [2.999, 0.705, 14.529], [5.531, 1.76, 16.081], [0.201, 4.98, 19.533], [0.309, 1.735, 19.542], [8.282, 3.26, 17.971], [4.013, 3.403, 22.092], [5.673, 1.656, 19.504], [2.576, 6.902, 23.614], [5.427, 8.65, 21.606], [4.413, 8.728, 17.743], [9.265, -0.097, 22.087], [6.679, 5.152, 23.19], [2.899, 8.652, 21.799], [0.136, 3.404, 23.558], [4.014, 6.904, 22.089], [5.386, -0.097, 23.562], [0.135, -0.098, 23.56], [3.965, 2.318, 15.044], [5.604, 8.681, 19.474], [9.534, 0.098, 19.93], [9.265, 6.903, 22.087], [10.39, 8.115, 10.963], [7.213, 1.196, 14.992], [2.448, 9.185, 15.108], [5.534, 5.473, 16.202], [9.548, 1.535, 17.845], [2.831, 7.031, 17.935], [6.316, 7.266, 15.512], [8.526, 5.307, 14.328], [6.902, 5.539, 17.703], [0.334, 2.193, 16.046], [7.612, 3.316, 13.944], [3.829, 6.595, 15.982], [8.945, 3.314, 16.041], [0.402, 8.639, 16.219], [0.748, 3.938, 15.096], [4.431, 8.386, 15.333], [4.642, -0.052, 15.727], [3.119, -0.05, 17.87], [10.078, 5.356, 15.735], [9.646, 0.022, 15.589], [3.939, 0.853, 12.673], [0.985, 6.746, 16.525], [9.525, 7.434, 15.126]]}, "run_times": ["melt and quench of 2 cells with the learned potential PET-MAD, 64 runs (167 atoms): 2,199 to 8,080 s each on 4 vCPUs (AMD EPYC, Intel Xeon).", "r²SCAN relaxation in VASP, 128 runs (167 atoms): 835 to 5,429 s each on 16 vCPUs (AMD EPYC, Intel Xeon).", "HSE06 single point in VASP, 4 runs (167 atoms): 1,705 to 3,071 s each on 16 vCPUs (AMD EPYC, Intel Xeon)."]}